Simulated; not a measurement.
{"formula": "Rb2ThUN4", "space_group": "P2/m", "property": "refractive index and optical absorption", "method": {"name": "r²SCAN with spin–orbit coupling, by independent particles, with the shift that would give HSE06's gap without the coupling, and without excitons, local fields or phonons", "program": "dft", "known_error": "In our tests it missed 15 measured gaps of compounds of Tl, Pb or Bi by 0.4 eV on average, mostly too low, and eight refractive indices were 4% too high."}, "notes": ["Each transition is smeared by 0.1 eV, which limits how well an onset is placed.", "The remaining notes are on the crystal's structure and ground state.", "In our tests against measurement, r²SCAN bound U₂N₃ too strongly, by 0.12 to 0.15 eV per atom, though it had UN's formation energy right.", "The gap in r²SCAN is typically 20 to 30% too narrow, by our tests.", "With spin–orbit coupling a gap in r²SCAN is usually too narrow, so it needn't be nearer the real one than the gap without."], "caution": "Some of these results are doubtful; see the notes after them.", "structure": {"cell": {"a": 6.253, "b": 3.648, "c": 7.027, "beta": 107.17}, "sites": [["Rb", "1a", 0, 0, 0], ["Rb", "1e", 0.5, 0.5, 0], ["Th", "1f", 0, 0.5, 0.5], ["U", "1g", 0.5, 0, 0.5], ["N", "2m", 0.2532, 0, 0.6531], ["N", "2n", 0.3, 0.5, 0.3449]], "relaxed_in": "r²SCAN", "starting_structure": "a calculated one from the Alexandria database"}, "values": {"refractive_index_at_long_wavelengths": 2.42, "electronic_permittivity": 5.86, "refractive_index_at_589_nm": 2.64, "refractive_index_at_589_nm_by_polarisation": {"nearly perpendicular to the ab plane": 2.26, "along b": 2.79, "at 4° from a": 2.83}, "birefringence_at_long_wavelengths": 0.423, "birefringence_at_589_nm": 0.571, "abbe_number": null, "onset_of_direct_absorption_at_1_per_μm_eV": 2.34, "onset_above_band_gap_eV": 0.3, "onset_of_direct_absorption_at_10_per_μm_eV": 2.99, "direct_absorption_at_589_nm_per_μm": 0, "efficiency_of_an_ideal_solar_cell_0.5_μm_thick_by_direct_absorption_percent": 14.2}, "ground_state": {"method": "r²SCAN", "program": "dft", "energy_above_hull_meV_per_atom": 1, "magnetic_order": "none"}, "notes_on_the_results": {"notes": ["Every transition is moved up by 1.02 eV, which without the coupling would make the least direct gap 2.52 eV, as in HSE06. The coupling narrows r²SCAN's least direct gap by 0.34 eV, to 1.16 eV, which the shift makes 2.18 eV. It narrows r²SCAN's band gap by 0.36 eV, and the same change turns the 2.39 eV in HSE06 into 2.03 eV.", "Some polarisation reaches 1 per μm at 2.30 eV, and at 2.55 eV all of them do, a spread of 0.25 eV. The first polarisation lies along b and the last nearly perpendicular to the ab plane, 90° apart.", "Up to 9 eV, the mean ε₂, smoothed by 0.1 eV, has peaks of 5.0 at 4.3 eV and 5.5 at 5.7 eV.", "The mean index rises by 0.2350 from 656 to 486 nm, for an Abbe number of 7.0, which doesn't count, since the crystal absorbs at or near those wavelengths.", "Sunlight (AM1.5G) offers 13.8 mA/cm² above the band gap of 2.03 eV, of which a film 500 nm thick on a mirror, with no reflection at its front, absorbs 9.0 by direct transitions. With only the radiative loss of a perfect absorber with that gap, a film's efficiency would be 14.2%.", "Without the coupling, by the same functional and shift, absorption would reach 1 per μm at 2.71 eV, which is 0.32 eV above its band gap of 2.39 eV; the spread between polarisations would be 0.30 eV; the index at 589 nm would be 2.60; a film's efficiency would be 8.2%.", "With an empty 5f shell, the real absorption can begin far under HSE06's gap. UO₃'s begins about 1 eV under it (Wei et al., Chem. Sci. 16, 6744, 2025), and uranyl salts absorb from 2.5 eV (Skrodzki et al., Sci. Rep. 8, 11629, 2018), though our HSE06 gives UO₂F₂ a gap of 5.0 eV. r²SCAN misplaces the f levels of uranium, so the transitions from or to them are unreliable."]}, "run_times": {"this_property": ["r²SCAN single point (8 atoms, 60 k-points): 9 s on 4 vCPUs (Intel Xeon).", "HSE06 single point with band energies (8 atoms, 96 k-points, bands at 7 k-points): 1.8 min on 16 vCPUs (Intel Xeon).", "r²SCAN+SOC single point with band energies (8 atoms, 60 k-points, with a search for the band edges over many further k-points): 12 s on 16 vCPUs (Intel Xeon).", "r²SCAN+SOC single point with independent-particle optics (8 atoms, 150 k-points, 4,050-point k-mesh for the optics, 110 empty bands): 23 min on 32 vCPUs (Intel Xeon).", "r²SCAN single point with independent-particle optics (8 atoms, 150 k-points, 4,050-point k-mesh for the optics, 87 bands): 96 s on 16 vCPUs (Intel Xeon).", "r²SCAN single point with independent-particle optics (8 atoms, 120 k-points, 60-point k-mesh for the optics, 87 bands, k·p interpolation between the k-points): 55 s on 4 vCPUs (Intel Xeon).", "Together these used 13 vCPU-hours."]}}